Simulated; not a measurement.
{"formula": "Rh5In7", "space_group": "I4mm", "property": "Bader charges", "method": {"name": "r²SCAN, with Bader's analysis of the density", "program": "our DFT code", "known_error": "In our tests on over 100 crystals, our DFT code's and VASP's mean charges of an element differed by 0.01 e in the median, and by about 0.3 e at most, in perchlorates, where our DFT code's match a calculation with all the electrons."}, "notes": ["Sites are numbered by element in the order of the structure's list, and are given only where an element's atoms differ by 0.05 e or more.", "A Bader charge is not an oxidation state: in a salt it's usually smaller, and in an alloy it also counts how the atoms share the space.", "Our own script averages the atoms' charges, and gives any maximum of the density on a bond between two like atoms of a non-metal or metalloid to those atoms.", "Electrons between the atoms, as in an electride, count as an atom's unless the density has a maximum there."], "structure": {"cell": {"a": 8.684, "c": 6.264}, "sites": [["Rh", "2a", 0, 0, 0], ["Rh", "8d", 0.2399, 0, 0.2831], ["In", "2a", 0, 0, 0.5814], ["In", "4b", 0, 0.5, 0.0425], ["In", "8c", 0.217, 0.217, 0.9574]], "relaxed_in": "r²SCAN", "starting_structure": "a calculated one from the Alexandria database"}, "values": {"mean_charges_e": {"Rh": -0.74, "In": 0.53}, "charges_of_unlike_sites_e": {"Rh1": -0.7, "Rh2": -0.75, "In1": 0.56, "In2": 0.51, "In3": 0.53}, "mean_basin_volumes_Å3": {"Rh": 19.6, "In": 19.8}}, "ground_state": {"method": "r²SCAN", "program": "our DFT code", "energy_above_hull_meV_per_atom": 105, "magnetic_order": "none"}, "run_times": {"this_property": ["Our DFT code, r²SCAN single point with Bader charges (12 atoms, 360 k-points): 41 s on 4 vCPUs (Intel Xeon)."]}}